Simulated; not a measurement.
{"formula": "ZnS", "space_group": "P3m1", "property": "Seebeck coefficient against doping and temperature", "of": {"carriers": "electrons"}, "method": {"name": "Boltzmann equation at a constant relaxation time, on HSE06's bands with spin–orbit coupling, as our own script fitted them to its levels and r²SCAN's", "program": "The DFT code and BoltzTraP2 26.3.1", "known_error": "In our only tests with gaps over 1 eV in r²SCAN, on three oxides and TiCoSb, whose gaps reach 2.2 eV, it fell short of all 14 measured coefficients, typically by a third. Our checks add no k-points between the lines that a note describes, so a value can occasionally be off by several times what they show, above all where many bands cross near an edge, as in a supercell."}, "notes": ["Each mass is that of one parabolic band with as many electrons and the same conductivity or Seebeck coefficient.", "The values without an axis are for grains of all orientations side by side.", "While one sign of carrier conducts, the coefficient depends on how the relaxation time changes with energy, and not on its length. The second set of values has scattering in proportion to the density of states, which in doped crystals missed measurements by more, nearly always falling short, and sometimes had the wrong sign.", "The highest power factor is sought among the dopings of 10¹⁷ to 10²¹ per cm³ that give the coefficient the carriers' own sign, and leave the Fermi level within 0.5 eV of the gap.", "Doping only moves the Fermi level in the static crystal's bands, which is crude at 10²¹ per cm³. Phonon drag and polarons are left out, and whether the crystal can be so doped or so heated isn't calculated.", "The remaining notes are on the crystal's structure and ground state.", "The gap in r²SCAN is typically 20 to 30% too narrow, by our tests."], "values": {"net_doping_per_cm3": [1e+18, 1e+19, 1e+20, 1e+21], "seebeck_coefficient_microvolt_per_K": {"300 K": [-287, -115, -30, null], "600 K": [-378, -191, -59, null], "900 K": [-433, -241, -86, null]}, "seebeck_coefficient_with_scattering_by_density_of_states_microvolt_per_K": {"300 K": [-242, -80, -13, null], "600 K": [-327, -144, -28, null], "900 K": [-379, -189, -45, null]}, "seebeck_coefficient_by_axis_microvolt_per_K": {"a": {"300 K": [-290, -118, -31, null], "600 K": [-380, -192, -61, null], "900 K": [-434, -242, -89, null]}, "c": {"300 K": [-280, null, null, null], "600 K": [null, null, null, null], "900 K": [null, null, null, null]}}, "conductivity_over_relaxation_time_1e18_per_ohm_m_s": {"300 K": [0.13, 1.2, 11, null], "600 K": [0.12, 1.2, 10, null], "900 K": [0.12, 1.1, 10, null]}, "conductivity_over_relaxation_time_by_axis_1e18_per_ohm_m_s": {"a": {"300 K": [0.13, 1.3, 11, null], "600 K": [0.13, 1.2, 11, null], "900 K": [0.12, 1.2, 10, null]}, "c": {"300 K": [0.13, null, null, null], "600 K": [null, null, null, null], "900 K": [null, null, null, null]}}, "fermi_level_above_the_conduction_band_bottom_eV": {"300 K": [-0.02, 0.07, 0.34, null], "600 K": [-0.1, 0.04, 0.34, null], "900 K": [-0.2, 0.0, 0.32, null]}, "conductivity_mass_in_electron_masses": {"300 K": [0.21, 0.23, 0.27, null], "600 K": [0.23, 0.24, 0.27, null], "900 K": [0.24, 0.25, 0.28, null]}, "seebeck_mass_in_electron_masses": {"300 K": [0.2, 0.2, 0.21, null], "600 K": [0.2, 0.21, 0.22, null], "900 K": [0.21, 0.21, 0.22, null]}, "highest_power_factor_over_relaxation_time_1e10_W_per_m_K2_s": {"300 K": 1.7, "600 K": 4.8, "900 K": 8.5}, "doping_at_that_power_factor_per_cm3": {"300 K": 7e+18, "600 K": 3e+19, "900 K": 4e+19}, "seebeck_coefficient_at_that_power_factor_microvolt_per_K": {"300 K": -136, "600 K": -129, "900 K": -140}, "gap_of_these_bands_eV": 3.37}, "structure": {"cell": {"a": 3.81, "c": 43.599}, "sites": [["Zn", "1a", 0, 0, 0], ["Zn", "1a", 0, 0, 0.1429], ["Zn", "1a", 0, 0, 0.2859], ["Zn", "1a", 0, 0, 0.5001], ["Zn", "1a", 0, 0, 0.7143], ["Zn", "1b", "1/3", "2/3", 0.2144], ["Zn", "1b", "1/3", "2/3", 0.4286], ["Zn", "1b", "1/3", "2/3", 0.5716], ["Zn", "1b", "1/3", "2/3", 0.7857], ["Zn", "1b", "1/3", "2/3", 0.9287], ["Zn", "1c", "2/3", "1/3", 0.0715], ["Zn", "1c", "2/3", "1/3", 0.3573], ["Zn", "1c", "2/3", "1/3", 0.643], ["Zn", "1c", "2/3", "1/3", 0.8572], ["S", "1a", 0, 0, 0.0894], ["S", "1a", 0, 0, 0.2324], ["S", "1a", 0, 0, 0.4465], ["S", "1a", 0, 0, 0.6608], ["S", "1a", 0, 0, 0.9465], ["S", "1b", "1/3", "2/3", 0.1608], ["S", "1b", "1/3", "2/3", 0.3751], ["S", "1b", "1/3", "2/3", 0.5181], ["S", "1b", "1/3", "2/3", 0.7322], ["S", "1b", "1/3", "2/3", 0.8751], ["S", "1c", "2/3", "1/3", 0.0179], ["S", "1c", "2/3", "1/3", 0.3037], ["S", "1c", "2/3", "1/3", 0.5894], ["S", "1c", "2/3", "1/3", 0.8036]], "relaxed_in": "r²SCAN", "starting_structure": "a calculated one from the Materials Project"}, "ground_state": {"method": "r²SCAN", "program": "dft", "energy_above_hull_meV_per_atom": 0, "magnetic_order": "none"}, "notes_on_the_results": {"notes": ["The bands are r²SCAN's, corrected by a fit to HSE06's own levels at 35 k-points. Near the edges the fit misses a point that is left out of it by about 2 meV, on average.", "The bands have a gap of 3.37 eV, against a gap of 2.70 eV in r²SCAN with spin–orbit coupling.", "The sums count the calculated bands' states within 1.2 eV of the band edges, with BoltzTraP2's limit on the Fermi function's argument (fd._FD_XMAX) set to 60. For the second set, our script finds the mean squared velocity at each energy in bins of 0.005 meV, on up to eight randomly shifted k-meshes.", "BoltzTraP2 interpolated the bands from 228 k-points that symmetry leaves distinct, and misses further points near the edges by about 2 meV. The crystal's lattice planes lie up to 43.6 Å apart, so each k-point near a band edge was put on a line of 16 across the zone, at right angles to those planes. As a check, the sums were repeated with lines of half as many, and with a Fourier series that is smoother from one line to the next, each time with other random shifts. That changes the given tables of Seebeck coefficients and conductivities by 5% or less, with a coefficient's size taken as at least 86 μV/K and at most 500. Any that it changes by over 5%, or doesn't give, is null, as is an axis's coefficient wherever its conductivity is. So is any mass or power factor that rests on one, or itself changes by over 10%, or whose best doping isn't settled.", "A Seebeck coefficient is also null where the Fermi level would lie over 0.5 eV beyond the gap, which wasn't calculated."]}, "run_times": {"this_property": ["r²SCAN+SOC single point with band energies, 5 runs (28 atoms, 36 k-points): from 37 s (bands at 5 k-points) to 2.2 min (bands at 14 k-points) on 16 vCPUs, summing to 5.5 min.", "Gaussian-process model of a hybrid's correction to the bands, 3 runs: 1 s each on 4 vCPUs (AMD EPYC), summing to 3 s.", "HSE06+SOC single point with band energies, 5 runs (28 atoms, 25 k-points, bands at 6 k-points, light settings): 24 to 31 min each on 16 vCPUs (Intel Xeon), summing to 2.2 h.", "r²SCAN+SOC single point with band energies, 4 runs (28 atoms, 36 k-points, bands at 47 k-points): 1.7 to 5.5 min each on 16 vCPUs (Intel Xeon), summing to 14 min.", "BoltzTraP2, band interpolation and Boltzmann transport, 3 runs (28 atoms, 80 bands): from 2.0 min (120 irreducible k-points) to 9.2 min (228 irreducible k-points) on 4 vCPUs (AMD EPYC), summing to 18 min.", "Together these used 42 vCPU-hours."]}}